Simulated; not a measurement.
{"formula": "BaTi3Nb4O17", "space_group": "Cmcm", "property": "refractive index and optical absorption", "method": {"name": "r²SCAN by independent particles, moved to HSE06's gap, without excitons, local fields, phonons or spin–orbit coupling", "program": "dft", "known_error": "In our tests on 54 crystals with direct gaps over 1.2 eV, it missed the refractive index measured below the gap by 3% on average, while Abbe numbers were about a quarter too high, and absorption near the edge was often only half the measured."}, "notes": ["The onsets share the error of HSE06's gap. In our tests on 25 oxides of early transition metals to which it gave 2 to 4 eV, HSE06 missed the measured gap, mostly an edge of absorption, by 0.4 eV on average, and was usually too wide.", "Coordinates of k are in the reciprocal axes of the conventional cell.", "The remaining notes are on the crystal's structure and ground state.", "The gap in r²SCAN is typically 20 to 30% too narrow, by our tests."], "structure": {"cell": {"a": 6.643, "b": 8.989, "c": 21.179}, "sites": [["Ba", "4c", 0, 0.476, 0.25], ["Ti", "4a", 0, 0, 0], ["Ti", "8f", 0, 0.3868, 0.5563], ["Nb", "8f", 0, 0.1557, 0.6596], ["Nb", "8f", 0, 0.2355, 0.1052], ["O", "4c", 0, 0.7973, 0.25], ["O", "8f", 0, 0.0482, 0.1633], ["O", "8f", 0, 0.1674, 0.5628], ["O", "8f", 0, 0.3849, 0.6398], ["O", "8f", 0, 0.394, 0.043], ["O", "16h", 0.1949, 0.1115, 0.0506], ["O", "16h", 0.2034, 0.3181, 0.158]], "relaxed_in": "r²SCAN", "starting_structure": "a calculated one from the Open Quantum Materials Database"}, "values": {"refractive_index_at_long_wavelengths": 2.24, "electronic_permittivity": 5.03, "refractive_index_at_589_nm": 2.33, "refractive_index_at_589_nm_by_polarisation": {"along a": 2.3, "along b": 2.33, "along c": 2.35}, "birefringence_at_long_wavelengths": 0.051, "birefringence_at_589_nm": 0.049, "abbe_number": 20, "onset_of_direct_absorption_at_1_per_μm_eV": 4.25, "onset_above_band_gap_eV": 0.41, "onset_of_direct_absorption_at_10_per_μm_eV": 4.56, "direct_absorption_at_589_nm_per_μm": 0, "efficiency_of_an_ideal_solar_cell_0.5_μm_thick_by_direct_absorption_percent": 0.0}, "ground_state": {"method": "r²SCAN", "program": "dft", "energy_above_hull_meV_per_atom": 15, "magnetic_order": "none"}, "notes_on_the_results": {"notes": ["Every transition is moved up by 1.13 eV, which makes the least direct gap 3.99 eV, as in HSE06. The band gap in HSE06 is 3.84 eV, and without phonons nothing is absorbed between the two.", "The transition across r²SCAN's least direct gap, at a point near k = (0, 0.25, 0), is weak: its Kane energy 2|p|²/m is 0.05 eV, as a mean over polarisations (0.00 along a, 0.14 along b and 0.02 along c). That is summed over the 2 transitions within about 0.03 eV of the lowest. The first transition at that point whose mean Kane energy is 1 eV or more lies 0.57 eV higher.", "Some polarisation reaches 1 per μm at 4.00 eV, and at 4.27 eV all of them do, a spread of 0.27 eV. By axis, it is first reached at 4.27 eV along a, 4.00 eV along b and 4.23 eV along c. In between, the strongest absorption falls back to 0.85 per μm, at 4.22 eV.", "Up to 11 eV, the mean ε₂, smoothed, has peaks of 8.2 at 5.3 eV and 4.6 at 9.5 eV."]}, "run_times": {"this_property": ["HSE06 single point with band energies (50 atoms, 16 k-points, bands at 4 k-points): 73 s on 32 vCPUs (AMD EPYC).", "r²SCAN single point with independent-particle optics, 2 runs (50 atoms, 32 k-points): 43 s (1 k-point for the optics, 156 empty bands) and 11 min (220 empty bands) on 16 vCPUs (AMD EPYC).", "Together these used 3.7 vCPU-hours."]}}